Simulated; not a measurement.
{"formula": "V3MoCr2", "space_group": "P4/mmm", "property": "Bader charges", "method": {"name": "r²SCAN, with Bader's analysis of the density", "program": "our DFT code", "known_error": "In our tests on over 100 crystals, our DFT code's and VASP's mean charges of an element differed by 0.01 e in the median, and by about 0.3 e at most, in perchlorates, where our DFT code's match a calculation with all the electrons."}, "notes": ["Sites are numbered by element in the order of the structure's list, and are given only where an element's atoms differ by 0.05 e or more.", "A Bader charge is not an oxidation state: in a salt it's usually smaller, and in an alloy it also counts how the atoms share the space.", "Our own script averages the atoms' charges, and gives any maximum of the density on a bond between two like atoms of a non-metal or metalloid to those atoms.", "Electrons between the atoms, as in an electride, count as an atom's unless the density has a maximum there.", "The remaining notes are on the crystal's structure and ground state.", "r²SCAN puts the magnetic metals Cr, Fe and Co too low in energy beside many of their compounds, so one that has been made can seem unstable, most of all where that element is among its competing phases.", "r²SCAN can give a metal moments that are too large, or that the real one lacks, and can choose the wrong order."], "values": {"mean_charges_e": {"V": 0.51, "Mo": -0.73, "Cr": -0.4}, "charges_of_unlike_sites_e": {"V1": 0.46, "V2": 0.54}, "mean_basin_volumes_Å3": {"V": 11.3, "Mo": 17.6, "Cr": 14.1}}, "structure": {"cell": {"a": 2.984, "c": 8.957}, "sites": [["V", "1a", 0, 0, 0], ["V", "2g", 0, 0, 0.3261], ["Mo", "1d", 0.5, 0.5, 0.5], ["Cr", "2h", 0.5, 0.5, 0.1633]], "relaxed_in": "r²SCAN", "starting_structure": "a calculated one from the Alexandria database"}, "ground_state": {"method": "r²SCAN", "program": "our DFT code", "energy_above_hull_meV_per_atom": 44, "magnetic_order": "antiferromagnetic"}, "run_times": {"this_property": ["Our DFT code, r²SCAN single point with Bader charges (12 atoms, 576 k-points, spin-polarised): 47 s on 16 vCPUs (AMD EPYC)."]}}